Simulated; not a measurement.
{"formula": "Ca2MgSn", "space_group": "Fm-3m", "property": "optical response and colour of a metal", "method": {"name": "r²SCAN", "program": "dft", "known_error": "In our tests on 21 metals, its reflectance near 633 nm missed the measured one by 4 percentage points in the median, but by 19 to 28 in copper, TiN and AuAl₂, and in an earlier test by 38 in VN."}, "notes": ["The spectrum is that of independent particles, without local fields or spin–orbit coupling. The free electrons' damping isn't calculated, but taken as 0.1 eV. The transitions between bands are smeared by 0.1 eV, and their lifetimes, which would smooth peaks and dips, are left out.", "A reflectance is a flat surface's at normal incidence, and the colour is that of its mirror reflection in daylight. They and ε are means over polarisations. The film is free-standing and has that mean ε, and the sunlight is AM1.5G. The sphere is far smaller than the wavelength, and a value for a range is a mean over photon energy. The dip is the lowest clear local minimum from 390 to 750 nm, and its place is only rough.", "The lowest plasmon is taken as the first energy at which ε₁ rises through zero with an ε₂ under 2, or under 5 if that zero is sharp. The strongest peak of energy loss can lie far higher. Over 8 eV ε₁ often grazes zero, so the plasmon can be many eV wide, and another zero could have counted. Its energy hasn't been tested against measurement."], "structure": {"cell": {"a": 7.688}, "sites": [["Ca", "8c", 0.25, 0.25, 0.25], ["Mg", "4a", 0, 0, 0], ["Sn", "4b", 0.5, 0.5, 0.5]], "relaxed_in": "r²SCAN", "starting_structure": "a calculated one from the Alexandria database"}, "values": {"unscreened_plasma_energy_of_free_electrons_eV": 2.98, "lowest_plasmon_eV": 11.29, "interband_onset_eV": null, "reflectance_percent": {"450 nm": 63, "550 nm": 54, "633 nm": 48, "650 nm": 47}, "permittivity_at_633_nm": {"ε1": 3.1, "ε2": 17}, "dip_in_reflectance": {"wavelength_nm": 720, "reflectance_percent": 46}, "interband_ε2": {"0.5 eV": 40, "0.75 eV": 31, "1 eV": 33, "1.25 eV": 33, "1.5 eV": 14, "2 eV": 17, "3 eV": 11, "5 eV": 4.3}, "colour_CIELAB": {"L*": 79, "a*": -5, "b*": -9, "C*": 10}, "sunlight_absorbed_by_an_opaque_piece_percent": 42, "daylight_through_a_10_nm_film_percent": 21, "absorption_of_a_small_sphere_in_water_um2_per_um3": {"400 to 700 nm": 15, "700 to 1350 nm": 7.0}, "mean_interband_ε2_from_800_to_2500_nm": 29}, "ground_state": {"method": "r²SCAN", "program": "dft", "energy_above_hull_meV_per_atom": 106, "magnetic_order": "none"}, "notes_on_the_results": {"notes": ["The mean ε₁ first rises through zero at 0.80 eV, but with an ε₂ of 32 that is too damped to count as a plasmon. The lowest zero that is sharp, or has little loss, is the plasmon at 11.29 eV.", "Up to 8 eV, the mean ε₂ of the transitions between bands has local peaks of 26 at 2.3 eV, 6.1 at 4.8 eV and 2.3 at 7.5 eV. It is already over 1 at 0.3 eV, the lowest energy that is looked at, so no onset is given. A clear window, in which it stays under 1 just above the plasmon, is looked for only where the plasmon lies under 5 eV.", "Between 0.5 and 5 eV, a small sphere of it in water absorbs with its most prominent peak at 4.30 eV, where its cross-section for each volume is 106 μm² per μm³ and ε is −2.5 + 4.1i. The sphere's plasmon needs ε₁ near −3.5 and a small ε₂."]}, "run_times": {"this_property": ["r²SCAN single point with independent-particle optics (4 atoms, 8×8×8 k-mesh, 65 bands, k·p interpolation between the k-points): 16 s on 4 vCPUs (Intel Xeon)."]}}